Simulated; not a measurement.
{"formula": "Ce2H2ICl3", "space_group": "P3m1", "property": "orbital make-up of the electronic states", "method": {"name": "r²SCAN+rVV10, with Löwdin's projections of the states", "program": "our DFT code", "known_error": "In our tests on 61 crystals, our DFT code and VASP agreed within 0.05 eV on a centre and 1 point on a share nine times in ten, but another choice of orbitals often changes a share by 10 to 60% of itself, and typically moves a centre by 0.1 eV, or by 0.3 for an early metal's d and 0.7 for a metal's p."}, "notes": ["Our DFT code projects the states on free atoms' orbitals, made orthogonal by Löwdin's method, and our own script averages over energy, so counts and shares are approximate.", "A shell's centre is the mean energy of the middle 80% of its filled states, over all its element's atoms, and its marks are the means around their 10% and 90% points. Its count includes its share of the bonds, so a formally empty shell has one too.", "Energies are from the valence-band top, and states are counted down to −12 eV, or −17 for Ce 5d, I 5p and Cl 3p. A shell may have gaps between its marks, so its centre is a mean and needn't be a level. Weight in a distant band can pull a mark far out, and the centre too.", "The shares of the highest filled and the lowest empty state are means over any states that are degenerate with them. Those within 0.3 eV can differ, since a flatter band nearby can outweigh that state.", "The rest of the states lies in shells that aren't named, such as most elements' outer s, or in no orbital, as between the atoms. Most metals' empty p shells aren't projected on, so their neighbours' counts and shares take in part of that weight.", "The d shell of Ce is wide enough to take in part of the neighbours' states, so its weight in the filled states can be too high.", "These states are calculated without spin–orbit coupling, which would split Ce 4f and I 5p.", "The remaining notes are on the crystal's structure and ground state.", "r²SCAN leaves the 4f electron of trivalent Ce at the Fermi level, which can make an insulator a metal. A partly filled 4f shell has several states in r²SCAN, and a calculation can end in one that is up to 0.1 eV per atom above the lowest.", "Beside the open 4f shell of trivalent Ce, Eu or Yb, the gap in r²SCAN+rVV10 usually opens at the 4f levels, and was 4 to 8 times too narrow in our tests on five oxides.", "r²SCAN+rVV10 can choose the wrong magnetic order, or give one to a crystal that really has none."], "caution": "The crystal's structure or ground state is in some doubt; see the notes after the results.", "values": {"filled_shells": {"Ce 5d": {"electrons_per_atom": 1.7, "centre_eV": null, "lower_mark_eV": null, "upper_mark_eV": -2.6}, "Ce 4f": {"electrons_per_atom": 1.2, "centre_eV": -0.48, "lower_mark_eV": -3.2, "upper_mark_eV": 0.0}, "H 1s": {"electrons_per_atom": 1.1, "centre_eV": -3.52, "lower_mark_eV": -5.5, "upper_mark_eV": -2.6}, "I 5p": {"electrons_per_atom": 5.2, "centre_eV": -2.92, "lower_mark_eV": -4.3, "upper_mark_eV": -2.0}, "Cl 3p": {"electrons_per_atom": 5.3, "centre_eV": -4.58, "lower_mark_eV": -5.4, "upper_mark_eV": -3.6}}, "shares_within_0.3_eV_of_the_valence_band_top_percent": {"Ce 4f": 98, "I 5p": 1, "Ce 5d": 1}, "shares_within_0.3_eV_of_the_conduction_band_bottom_percent": {"Ce 4f": 97, "Ce 5d": 2, "Cl 3p": 1}, "shares_of_the_highest_filled_state_percent": {"Ce 4f": 100}, "shares_of_the_lowest_empty_state_percent": {"Ce 4f": 98, "Ce 5d": 2, "the rest": 1}, "other_spins_edge_below_the_valence_band_top_eV": 1.72, "other_spins_edge_above_the_conduction_band_bottom_eV": 0.83, "top_and_bottom_have_opposite_spins": false}, "structure": {"cell": {"a": 4.021, "c": 13.504}, "sites": [["Ce", "1a", 0, 0, 0], ["Ce", "1a", 0, 0, 0.4694], ["H", "1b", "1/3", "2/3", 0.4694], ["H", "1c", "2/3", "1/3", 0.9956], ["I", "1b", "1/3", "2/3", 0.8349], ["Cl", "1b", "1/3", "2/3", 0.1279], ["Cl", "1c", "2/3", "1/3", 0.3397], ["Cl", "1c", "2/3", "1/3", 0.5991]], "relaxed_in": "r²SCAN+rVV10", "starting_structure": "a calculated one from the Open Quantum Materials Database"}, "ground_state": {"method": "r²SCAN+rVV10", "program": "our DFT code", "energy_above_hull_meV_per_atom": 4, "magnetic_order": "ferromagnetic", "kind_of_order_is_decided_in_this_method": false}, "notes_on_the_results": {"notes": ["Part of Ce 5d lies far down, among the s bands, which pull its lower mark down to −10.6 eV, and can pull its centre too, which comes out at −4.32 eV, so neither is given as a value.", "The remaining notes are on the crystal's structure and ground state.", "The magnetic order is undecided, since no other order was obtained on this structure.", "A distortion to a lower symmetry shifts atoms by up to 0.01 Å, which is averaged out in the structure that is given."]}, "run_times": {"this_property": ["Our DFT code, r²SCAN+rVV10 single point with density of states, with its SCF unconverged (32 atoms, 60 k-points, 224-point k-mesh for the density of states, spin-polarised): 24 min on 16 vCPUs (Intel Xeon).", "Our DFT code, r²SCAN+rVV10 single point with density of states (32 atoms, 60 k-points, 224-point k-mesh for the density of states, spin-polarised): 56 min on 32 vCPUs (Intel Xeon).", "Together these used 36 vCPU-hours."]}}